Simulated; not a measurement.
{"formula": "K3Sc2PaTe6", "space_group": "C2/m", "property": "Bader charges", "method": {"name": "r²SCAN+rVV10, with Bader's analysis of the density", "program": "our DFT code", "known_error": "In our tests on over 100 crystals, our DFT code's and VASP's mean charges of an element differed by 0.01 e in the median, and by about 0.3 e at most, in perchlorates, where our DFT code's match a calculation with all the electrons."}, "notes": ["A Bader charge is not an oxidation state: in a salt it's usually smaller, and in an alloy it also counts how the atoms share the space.", "Our own script averages the atoms' charges, and gives any maximum of the density on a bond between two like atoms of a non-metal or metalloid to those atoms.", "Electrons between the atoms, as in an electride, count as an atom's unless the density has a maximum there.", "The values leave out spin–orbit coupling.", "The remaining notes are on the crystal's structure and ground state.", "Few compounds of Pa have been made, so a missing competing phase is likelier than usual.", "A partly filled 5f shell has several states in r²SCAN, and a calculation can end in one that is up to 0.1 eV per atom above the lowest, with another gap and another ranking of the magnetic orders. In our tests, r²SCAN's volumes for metals with moments on uranium, plutonium or americium ran from 6% too small to 15% too large.", "The ground state's moments on protactinium are the spins alone, without the orbital moments that spin–orbit coupling brings. The real moments on protactinium, and their order, may be quite different, and in many such metals they vanish.", "DFT can miss strong correlation in the 5f bands of protactinium, so the real states at the Fermi level may be quite different.", "r²SCAN+rVV10 can give a metal moments that are too large, or that the real one lacks, and can choose the wrong order."], "caution": "The crystal's structure or ground state is in some doubt; see the notes after the results.", "values": {"mean_charges_e": {"K": 0.78, "Sc": 1.67, "Pa": 1.86, "Te": -1.26}, "mean_basin_volumes_Å3": {"K": 22.0, "Sc": 12.5, "Pa": 23.9, "Te": 47.5}}, "structure": {"cell": {"a": 7.537, "b": 13.074, "c": 8.499, "beta": 107.28}, "sites": [["K", "2a", 0, 0, 0], ["K", "4g", 0, 0.3378, 0], ["Sc", "4h", 0, 0.167, 0.5], ["Pa", "2d", 0, 0.5, 0.5], ["Te", "4i", 0.222, 0, 0.7059], ["Te", "8j", 0.2426, 0.3267, 0.7077]], "relaxed_in": "r²SCAN+rVV10", "starting_structure": "a calculated one from the Alexandria database"}, "ground_state": {"method": "r²SCAN+rVV10", "program": "our DFT code", "energy_above_hull_meV_per_atom": 19, "magnetic_order": "ferromagnetic", "kind_of_order_is_decided_in_this_method": false}, "notes_on_the_results": {"notes": ["The remaining notes are on the crystal's structure and ground state.", "The magnetic order is undecided, since an order that lay near or below parallel spins in rougher runs has no final run on this structure."]}, "run_times": {"this_property": ["Our DFT code, r²SCAN+rVV10 single point with Bader charges, with its SCF unconverged (24 atoms, 120 k-points, spin-polarised): 40 min on 16 vCPUs (Intel Xeon).", "Our DFT code, r²SCAN+rVV10 single point with Bader charges (24 atoms, 120 k-points, spin-polarised): 54 min on 32 vCPUs (Intel Xeon).", "Together these used 39 vCPU-hours."]}}